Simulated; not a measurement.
{"material": "amorphous SiO₂/largely crystalline HfO₂ with an oxide layer of 75% Sc and 25% Gd", "family": "dipole layers between amorphous silica and largely crystalline hafnia", "design": {"dopant": "Sc", "codopant": "Gd", "share": 25}, "added_cations_1e14_per_cm2": {"Gd": 1.81, "Sc": 5.44}, "method": "Learned potentials made this structure. NEP89 quenched the two films, and PET-MAD relaxed them, and then, with every mass set to 25 u, melted the middle of the stack at 5000 K, held it at 3200 K for 4.5 ps, cooled it to 1400 K in 9 ps and then to 100 K, and relaxed it. r²SCAN in VASP at 420 eV (PAW, Γ point, dipole correction) then relaxed it for up to 12 steps, towards 0.12 eV/Å. Atoms tagged 0 stayed where the potentials put them, and those tagged 2 moved as one body. A threshold shift is the vacuum step of a blank, which is the same stack with a layer of HfO₂, less this stack's. The learned potential is poor for open 4f shells, so it melted Y in place of Gd, and only the DFT relaxation tells the two apart. There Gd is trivalent, with its 4f electrons held in the core, so their levels are left out of the gap. Our DFT code has no PAW file of Eu, Gd or Yb with 4f in the core, so VASP calculated these cells. The undoped ones are our DFT code's.", "check_against_measurements": "This method missed its check: for six elements, differences between mean shifts were 0.32 V off, where 0.25 was allowed and predicting no change gives 0.44. That supports a large change's direction, and not its size. The other quantities are unchecked. Measured with Gd alone, in other stacks: about −0.35 V from a cap of unknown dose, though +0.11 V without the gate's silicon overlayer (Caraveo-Frescas et al., Applied Physics Letters, 2012). Measured with Sc alone, in other stacks: −0.05 V for a whole film of its oxide, with fixed charge taken out (Adachi et al., ECS Transactions 11(4), 157, 2007).", "limits": "There is no silicon channel, gate metal or fixed charge, and the layer was put at the interface by hand. The potentials have no explicit long-range electrostatics. PET-MAD's energies favour large dipoles more than r²SCAN's do, so it probably exaggerates differences between layers. The slab's free faces can set its gap. The melt's height is fixed by an assumed volume for each oxide, which the added thickness mostly repeats.", "note": "This is one small glass. Its step scatters from glass to glass by 0.6 to 1.2 V, depending on the layer, so only the mean of many is a prediction. A state's shares are of its weight inside VASP's PAW spheres, and another division would give other shares.", "zero_of_the_shifts": "The blank only adds HfO₂ to HfO₂, which should shift nothing, yet its vacuum step lies 0.26 ± 0.05 V from that of the stack with no layer, for an unknown cause. So the zero of these shifts is unsure by about that much, and those from the blank were mostly more negative than the measured ones.", "threshold_shift_of_all_cells_V": {"mean": -0.302, "standard_error": 0.073, "cells": 128, "mean_from_the_stack_with_no_layer": -0.037}, "r2SCAN": {"vacuum_step_hafnia_less_silica_eV": -0.419, "slab_gap_eV": 4.108, "highest_filled_state_shares": {"O": 0.94, "Si": 0.0, "Hf": 0.06, "Sc": 0.0, "Gd": 0.0}, "lowest_empty_state_shares": {"O": 0.08, "Si": 0.01, "Hf": 0.05, "Sc": 0.83, "Gd": 0.03}, "threshold_shift_V": -0.95, "largest_force_left_eV_per_angstrom": 0.272, "dopants": {"Gd": {"effective_coordination_number": 5.76, "oxygen_bond_angstrom": 2.324, "share_of_its_oxygens_on_Si": 0.58, "share_of_its_oxygens_on_Hf": 0.67}, "Sc": {"effective_coordination_number": 4.92, "oxygen_bond_angstrom": 2.085, "share_of_its_oxygens_on_Si": 0.44, "share_of_its_oxygens_on_Hf": 0.68}}, "Si_O_Si_bridges": 38, "oxygens_on_one_Si": 19, "O_O_bonds": 0}, "structure_from_the_learned_potentials": {"cell_angstrom": [10.5, 10.5, 29.0], "elements": "O O Si O O O O Si Si O O Si O O O Si O O Si Si Si O O Si O O O Si O O Si Si O O O O O Si Si O O O Si Si O O Si O O Si O O O O O O O O O Si O Si Si O O O O Si Si O O Si Hf O O O Hf Hf O O O Hf O Hf O Hf Hf O O Hf Hf O O O O Hf O O O O Hf Hf O Hf Hf O O O O O O O O O Hf Hf Hf Hf O O O O O Hf O O Hf O O O O Hf O O O Hf Hf O O O Hf O O O O Sc O Sc Gd O O Sc Gd Sc O O O O O O O Sc Sc O", "tags": "10001011101011000110110111110011001110110101000100010101111001010000100011221212111121222222212221121212211211221112122212211111111212221122122111111111111111111111", "positions_angstrom": [[9.562, 2.928, 10.47], [0.514, 7.755, 8.166], [7.578, 5.099, 6.204], [5.448, 2.96, 7.559], [9.832, 0.334, 11.324], [6.96, 9.418, 5.987], [1.276, 8.135, 11.129], [8.501, 3.616, 11.544], [2.57, 0.597, 9.556], [1.35, 4.02, 5.62], [2.486, 1.705, 13.24], [0.034, 3.964, 6.604], [1.208, 1.475, 9.739], [4.061, 10.22, 13.254], [3.249, 5.728, 5.85], [6.077, 6.374, 8.458], [7.47, 6.648, 5.631], [8.535, 5.17, 11.948], [10.134, 1.444, 10.14], [3.808, 7.034, 6.614], [5.431, 3.397, 11.24], [7.013, 3.152, 11.001], [5.039, 7.69, 5.786], [7.996, 1.905, 13.938], [3.808, 6.925, 11.331], [4.75, 2.102, 11.93], [5.274, 4.771, 12.126], [5.3, 6.302, 11.475], [6.71, 7.757, 7.891], [0.316, 5.029, 7.796], [7.012, 9.898, 9.587], [3.638, 0.988, 12.321], [4.504, 6.445, 7.988], [2.979, 3.756, 7.691], [8.985, 0.787, 17.635], [3.03, 0.24, 11.038], [5.559, 8.214, 18.248], [4.164, 3.02, 8.516], [4.788, 0.225, 16.433], [8.986, 8.592, 12.37], [4.05, 3.232, 5.368], [1.926, 6.039, 9.697], [5.555, 2.891, 5.952], [9.385, 10.135, 12.75], [9.461, 0.794, 8.798], [3.743, 1.508, 8.924], [9.966, 0.881, 7.269], [8.326, 9.072, 9.508], [0.534, 10.145, 6.956], [2.902, 4.169, 6.1], [2.411, 9.718, 8.696], [6.086, 6.256, 10.048], [6.595, 4.036, 5.44], [6.245, 7.158, 12.466], [0.008, 2.388, 6.992], [3.146, 4.354, 17.609], [7.32, 7.998, 14.58], [6.188, 9.934, 10.912], [1.691, 5.88, 12.445], [0.559, 6.25, 8.807], [9.084, 4.483, 6.039], [1.218, 5.868, 13.997], [1.488, 8.949, 7.61], [4.618, 3.752, 9.88], [8.576, 0.774, 6.459], [6.12, 1.372, 5.777], [6.996, 5.216, 7.74], [7.029, 0.372, 6.713], [2.164, 6.794, 11.156], [2.605, 8.134, 6.724], [6.599, 0.377, 8.338], [6.583, 7.89, 6.267], [4.18, 3.83, 19.41], [5.883, 2.941, 19.133], [6.602, 5.548, 23.624], [1.683, 0.3, 21.818], [9.509, 0.264, 19.478], [2.794, 9.046, 22.1], [8.527, 3.838, 17.79], [9.46, 3.798, 21.62], [2.16, 6.77, 15.007], [1.506, 5.536, 18.44], [10.482, 10.395, 13.887], [9.537, 3.885, 19.537], [4.16, 2.05, 23.589], [0.367, 7.694, 16.24], [0.208, 0.296, 23.206], [4.213, 0.3, 21.624], [9.409, 2.049, 23.58], [2.797, 2.049, 22.109], [8.044, 5.547, 22.096], [9.407, 5.552, 23.576], [6.604, 9.042, 23.625], [3.021, 2.153, 19.952], [1.351, 2.047, 23.632], [5.459, 0.294, 23.209], [4.211, 3.796, 21.625], [1.076, 1.742, 15.748], [8.847, 1.881, 15.309], [6.93, 3.795, 21.818], [6.617, 7.976, 16.535], [5.457, 7.294, 23.203], [0.289, 7.69, 18.267], [5.458, 3.795, 23.21], [8.046, 2.046, 22.102], [0.075, 5.642, 19.831], [2.899, 5.536, 20.011], [1.68, 3.797, 21.819], [6.285, 3.699, 16.733], [5.231, 9.348, 15.607], [9.458, 7.296, 21.613], [6.93, 0.296, 21.815], [0.602, 3.59, 18.346], [7.944, 0.324, 13.328], [2.784, 0.272, 19.301], [0.205, 3.797, 23.208], [8.303, 6.619, 13.413], [2.794, 5.549, 22.103], [1.35, 5.55, 23.626], [9.462, 0.301, 21.618], [7.974, 6.928, 17.725], [4.208, 7.295, 21.619], [6.603, 2.043, 23.629], [4.192, 7.332, 19.338], [5.295, 5.594, 19.189], [0.869, 0.236, 18.953], [10.066, 0.249, 15.987], [8.557, 2.032, 19.915], [4.03, 4.363, 14.851], [5.644, 6.248, 16.203], [8.539, 9.05, 19.887], [0.205, 7.297, 23.2], [3.022, 8.937, 20.017], [1.677, 7.298, 21.808], [4.16, 9.045, 23.575], [8.044, 9.046, 22.095], [6.057, 4.258, 14.944], [0.394, 5.669, 16.722], [6.928, 7.296, 21.807], [1.352, 9.044, 23.625], [9.217, 7.182, 19.375], [9.409, 9.048, 23.57], [4.158, 5.55, 23.58], [9.285, 8.898, 16.158], [3.785, 1.16, 15.502], [7.175, 2.164, 17.856], [8.096, 5.438, 19.905], [6.891, 5.188, 18.094], [6.078, 9.272, 13.208], [1.16, 4.311, 14.522], [8.861, 2.742, 12.875], [3.627, 5.86, 16.233], [10.221, 3.632, 16.239], [2.651, 2.894, 14.896], [2.924, 6.988, 17.777], [10.254, 6.658, 14.217], [1.324, 9.489, 15.975], [9.82, 6.398, 9.83], [7.786, 5.191, 14.634], [6.524, 2.501, 14.088], [6.192, 0.832, 16.87], [9.853, 8.202, 10.472], [2.3, 0.049, 14.599], [3.826, 10.49, 17.724]]}, "structure_after_r2SCAN": {"cell_angstrom": [10.5, 10.5, 29.0], "elements": "O O Si O O O O Si Si O O Si O O O Si O O Si Si Si O O Si O O O Si O O Si Si O O O O O Si Si O O O Si Si O O Si O O Si O O O O O O O O O Si O Si Si O O O O Si Si O O Si Hf O O O Hf Hf O O O Hf O Hf O Hf Hf O O Hf Hf O O O O Hf O O O O Hf Hf O Hf Hf O O O O O O O O O Hf Hf Hf Hf O O O O O Hf O O Hf O O O O Hf O O O Hf Hf O O O Hf O O O O Sc O Sc Gd O O Sc Gd Sc O O O O O O O Sc Sc O", "tags": "10001011101011000110110111110011001110110101000100010101111001010000100011221212111121222222212221121212211211221112122212211111111212221122122111111111111111111111", "positions_angstrom": [[9.597, 2.913, 10.46], [0.514, 7.755, 8.166], [7.578, 5.099, 6.204], [5.448, 2.96, 7.559], [9.902, 0.293, 11.296], [6.96, 9.418, 5.987], [1.323, 8.115, 11.11], [8.545, 3.608, 11.538], [2.579, 0.593, 9.55], [1.35, 4.02, 5.62], [2.521, 1.67, 13.189], [0.034, 3.964, 6.604], [1.223, 1.476, 9.702], [4.098, 10.181, 13.197], [3.249, 5.728, 5.85], [6.077, 6.374, 8.458], [7.47, 6.648, 5.631], [8.57, 5.162, 11.93], [10.162, 1.431, 10.133], [3.808, 7.034, 6.614], [5.472, 3.375, 11.22], [7.056, 3.136, 10.994], [5.039, 7.69, 5.786], [8.045, 1.849, 13.887], [3.845, 6.896, 11.32], [4.783, 2.07, 11.872], [5.315, 4.741, 12.124], [5.337, 6.275, 11.478], [6.71, 7.757, 7.891], [0.316, 5.029, 7.796], [7.016, 9.895, 9.584], [3.68, 0.96, 12.283], [4.504, 6.445, 7.988], [2.979, 3.756, 7.691], [8.97, 0.647, 17.543], [3.043, 0.212, 11.016], [5.483, 8.12, 18.159], [4.164, 3.02, 8.516], [4.784, 0.11, 16.37], [9.05, 8.552, 12.35], [4.05, 3.232, 5.368], [1.958, 6.048, 9.642], [5.555, 2.891, 5.952], [9.464, 10.091, 12.726], [9.461, 0.794, 8.798], [3.743, 1.508, 8.924], [9.966, 0.881, 7.269], [8.332, 9.07, 9.496], [0.534, 10.145, 6.956], [2.902, 4.169, 6.1], [2.411, 9.718, 8.696], [6.104, 6.236, 10.042], [6.595, 4.036, 5.44], [6.283, 7.122, 12.47], [0.008, 2.388, 6.992], [3.148, 4.214, 17.507], [7.372, 7.942, 14.593], [6.182, 9.923, 10.901], [1.717, 5.812, 12.356], [0.559, 6.25, 8.807], [9.084, 4.483, 6.039], [1.251, 5.793, 13.91], [1.488, 8.949, 7.61], [4.648, 3.753, 9.868], [8.576, 0.774, 6.459], [6.12, 1.372, 5.777], [6.996, 5.216, 7.74], [7.029, 0.372, 6.713], [2.206, 6.768, 11.117], [2.605, 8.134, 6.724], [6.599, 0.377, 8.338], [6.583, 7.89, 6.267], [4.188, 3.729, 19.312], [5.933, 2.962, 18.964], [6.617, 5.432, 23.501], [1.698, 0.184, 21.695], [9.495, 0.141, 19.374], [2.809, 8.931, 21.976], [8.54, 3.746, 17.684], [9.475, 3.683, 21.496], [2.204, 6.71, 14.896], [1.506, 5.37, 18.35], [10.576, 10.341, 13.85], [9.524, 3.775, 19.429], [4.175, 1.934, 23.465], [0.527, 7.629, 16.203], [0.223, 0.181, 23.082], [4.228, 0.185, 21.501], [9.424, 1.934, 23.456], [2.812, 1.934, 21.985], [8.059, 5.432, 21.973], [9.422, 5.437, 23.452], [6.618, 8.927, 23.501], [3.043, 2.047, 19.842], [1.366, 1.932, 23.509], [5.474, 0.178, 23.086], [4.226, 3.681, 21.501], [1.115, 1.67, 15.683], [8.871, 1.76, 15.266], [6.944, 3.68, 21.694], [6.558, 7.855, 16.494], [5.472, 7.179, 23.079], [0.25, 7.629, 18.19], [5.473, 3.68, 23.086], [8.061, 1.931, 21.978], [0.047, 5.528, 19.689], [2.884, 5.41, 19.902], [1.695, 3.682, 21.695], [6.34, 3.571, 16.56], [5.177, 9.221, 15.543], [9.473, 7.181, 21.49], [6.945, 0.18, 21.691], [0.594, 3.469, 18.246], [8.023, 0.285, 13.256], [2.755, 0.171, 19.216], [0.22, 3.682, 23.084], [8.355, 6.58, 13.42], [2.809, 5.434, 21.979], [1.365, 5.434, 23.503], [9.477, 0.186, 21.494], [7.919, 6.841, 17.657], [4.223, 7.179, 21.495], [6.618, 1.928, 23.505], [4.137, 7.236, 19.234], [5.24, 5.513, 19.068], [0.848, 0.155, 18.816], [10.156, 0.156, 15.972], [8.555, 1.914, 19.8], [4.066, 4.281, 14.771], [5.644, 6.128, 16.092], [8.529, 8.935, 19.786], [0.22, 7.181, 23.076], [2.991, 8.833, 19.907], [1.692, 7.182, 21.684], [4.175, 8.93, 23.451], [8.059, 8.931, 21.971], [6.084, 4.21, 14.823], [0.465, 5.593, 16.626], [6.943, 7.181, 21.684], [1.367, 8.929, 23.501], [9.199, 7.073, 19.266], [9.424, 8.932, 23.446], [4.173, 5.434, 23.456], [9.461, 8.802, 16.015], [3.819, 1.078, 15.444], [7.219, 2.046, 17.712], [8.088, 5.316, 19.804], [6.857, 5.036, 18.018], [6.143, 9.257, 13.211], [1.212, 4.24, 14.427], [8.927, 2.733, 12.867], [3.626, 5.762, 16.14], [10.226, 3.559, 16.114], [2.695, 2.814, 14.877], [2.857, 6.876, 17.676], [10.298, 6.575, 14.137], [1.45, 9.438, 15.954], [9.838, 6.39, 9.842], [7.838, 5.132, 14.594], [6.568, 2.446, 13.986], [6.214, 0.673, 16.784], [9.893, 8.215, 10.449], [2.324, -0.035, 14.503], [3.831, 10.416, 17.673]]}, "run_times": ["melt and quench of 2 cells with the learned potential PET-MAD, 64 runs (164 atoms): 2,049 to 6,253 s each on 4 vCPUs (AMD EPYC, Intel Xeon).", "r²SCAN relaxation in VASP, 128 runs (164 atoms): 1,185 to 4,456 s each on 16 vCPUs (AMD EPYC, Intel Xeon).", "HSE06 single point in VASP, 4 runs (164 atoms): 1,251 to 1,996 s each on 16 vCPUs (AMD EPYC, Intel Xeon)."]}